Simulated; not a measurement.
{"formula": "Bi2O2(C4O4)", "space_group": "C2/m", "property": "lattice thermal conductivity", "of": {"temperature_K": 600}, "method": {"name": "the phonons' Boltzmann equation by relaxation times, with three-phonon and isotope scattering, and wave-like tunnelling between branches, on forces from r²SCAN+rVV10", "program": "The DFT code and phono3py 4.13, with our own scripts for the force constants", "known_error": "In our tests near 300 K, some in PBEsol, crystals that were too anharmonic for this method or had imaginary modes came out at 0.3 to 4 times the measured value."}, "notes": ["The crystal is taken as perfectly ordered, and any mixing of its elements on one kind of site, as in a solid solution, would usually lower the conductivity, and greatly if their masses differ widely.", "An element's sites are numbered in the order in which the structure lists them.", "Wavevectors q are in the reciprocal axes of the conventional cell.", "The vibrations are calculated without spin–orbit coupling, which can shift them with such heavy atoms.", "The remaining notes are on the crystal's structure and ground state.", "Without spin–orbit coupling, a wide gap in r²SCAN+rVV10 of an oxide of Bi is typically within about 10% of the measured edge of absorption."], "caution": "Some of these results are doubtful; see the notes after them.", "structure": {"cell": {"a": 9.633, "b": 7.889, "c": 4.295, "beta": 95.43}, "sites": [["Bi", "4i", 0.1463, 0, 0.2928], ["C", "8j", 0.0569, 0.4071, 0.1263], ["O", "4i", 0.0743, 0, 0.766], ["O", "8j", 0.1317, 0.305, 0.2895]], "relaxed_in": "r²SCAN+rVV10", "starting_structure": "a calculated one from the Open Quantum Materials Database"}, "values": {"conductivity_W_per_m_K": null}, "ground_state": {"method": "r²SCAN+rVV10", "program": "dft", "energy_above_hull_meV_per_atom": 274, "magnetic_order": "none"}, "notes_on_the_results": {"notes": ["The conductivity isn't settled, since the fitted force constants give imaginary phonons, among them a long sound wave of 3i cm⁻¹ at q = (1/6, 0, −1/12) (in the Brillouin zone of C2/m), moving the atoms mostly along b, with 72% of its kinetic energy on Bi and 20% on O (13% on O2), which may be the fit's error or a real instability.", "With the imaginary modes simply left out, phono3py gives 1.6 W/(m K) at 600 K, as a mean over directions, with principal values from 0.66 to 2.6. That is by relaxation times and tunnelling, and without four-phonon scattering. It may be far off, and counts as no value. In our test in DFT, five real crystals with modes of up to 110i cm⁻¹ came out at 0.3 to 1.9 times their measured conductivities.", "A separate calculation of its harmonic spectrum, by frozen waves, found no imaginary mode at its own wavevectors."]}, "run_times": {"this_property": ["Drawing of randomly displaced supercells: 2 s on 4 vCPUs (AMD EPYC).", "r²SCAN+rVV10 single point, 86 runs: from 6 s (60 atoms, 4 k-points) to 17 s (60 atoms, 2×2×2 k-mesh) on 16 vCPUs (AMD EPYC), summing to 15 min.", "r²SCAN+rVV10 single point, 36 runs: from 10 s (36 atoms, 4 k-points) to 20 s (36 atoms, 6 k-points) on 4 vCPUs (AMD EPYC), summing to 8.4 min.", "r²SCAN DFPT permittivity and Born charges with their ground state (12 atoms, 120 k-points, further k-points of its own for the field's response): 14 s on 16 vCPUs (AMD EPYC).", "phono3py, harmonic phonons, after a fit of force constants to given forces (12 atoms, 770 q-points): 57 s on 16 vCPUs (Intel Xeon).", "phono3py, phonon Boltzmann transport by relaxation times with three-phonon scattering, after a fit of force constants to given forces (12 atoms, 770 q-points): 3.0 min on 16 vCPUs (Intel Xeon).", "Together these used 5.6 vCPU-hours."]}}